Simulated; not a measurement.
{"formula": "Sr2PbZrO6", "space_group": "P2_1/c", "property": "lattice thermal conductivity", "of": {"temperature_K": 300}, "method": {"name": "the phonons' Boltzmann equation with three-phonon, four-phonon and isotope scattering, and wave-like tunnelling between branches, on forces from r²SCAN", "program": "The DFT code, phono3py 4.13 and FourPhonon 1.3, with our own scripts for the force constants", "known_error": "In our test of r²SCAN near 300 K on 44 crystals that are bonded in three dimensions, it lay typically 13% above single crystals' measured values and 50% above polycrystals', and one in ten was off by a factor of 2."}, "notes": ["The crystal is taken as perfectly ordered, and any mixing of its elements on one kind of site, as in a solid solution, would usually lower the conductivity, and greatly if their masses differ widely.", "The conductivity is a mean over directions, for the perfect lattice as it is at 0 K, whether or not that survives to this temperature.", "The force constants were fitted to the forces in 70 randomly displaced supercells, with Born charges found by perturbation theory with r²SCAN.", "The strongest bonds set the cubic forces' share, which says little of a loosely held atom.", "The carriers' medians are weighted by the heat that each mode carries, and that of the free path needn't be the product of the other two. These medians follow whichever modes still carry the heat, so more scattering can raise them.", "Branches are counted from the lowest at each wavevector.", "The phonons' mesh has 315 wavevectors, and a listed mode's share of the heat is that of all its equivalent wavevectors together. The modes nearest Γ also stand for the longer waves that the mesh misses, so their shares, and those of the lowest frequencies, depend on the mesh.", "Tunnelling between branches is in the conductivity, and is left out of the shares of the heat and of the medians.", "Wavevectors q are in the reciprocal axes of the conventional cell.", "The vibrations are calculated without spin–orbit coupling, which can shift them with such heavy atoms.", "The remaining notes are on the crystal's structure and ground state.", "The gap in r²SCAN is typically 20 to 30% too narrow, by our tests."], "structure": {"cell": {"a": 5.828, "b": 5.91, "c": 10.123, "beta": 125.13}, "sites": [["Sr", "4e", 0.2405, 0.0388, 0.7495], ["Pb", "2a", 0, 0, 0], ["Zr", "2d", 0.5, 0, 0.5], ["O", "4e", 0.1707, 0.2051, 0.4572], ["O", "4e", 0.2508, 0.7147, 0.4549], ["O", "4e", 0.3379, 0.025, 0.2547]], "relaxed_in": "r²SCAN", "starting_structure": "a calculated one from the Alexandria database"}, "values": {"conductivity_W_per_m_K": 3.9, "conductivity_by_axis_W_per_m_K": {"a": 3.9, "b": 3.7, "c": 4.0}, "principal_conductivities_W_per_m_K": [3.7, 3.9, 4.1], "isotopically_pure_conductivity_W_per_m_K": 3.9, "conductivity_in_100_nm_grains_W_per_m_K": 2.7, "conductivity_by_axis_within_one_100_nm_grain_W_per_m_K": {"a": 2.8, "b": 2.6, "c": 2.8}, "frequency_below_which_heat_is_carried_in_100_nm_grains_cm-1": {"50%": 67, "90%": 265}, "percent_of_heat_by_the_lowest_three_branches_in_100_nm_grains": 60, "lattice_thermal_diffusivity_mm2_per_s": 1.6, "isochoric_heat_capacity_MJ_per_m3_K": 2.43, "heat_carriers": {"median_free_path_nm": 43, "median_speed_km_per_s": 2.9, "median_lifetime_ps": 11, "percent_of_heat_capacity_that_carries_half_the_heat": 0.42}, "frequency_below_which_heat_is_carried_cm-1": {"50%": 53, "90%": 166}, "percent_of_heat_by_frequency_cm-1": {"0 to 50": 47, "50 to 100": 30, "100 to 150": 11, "150 to 200": 2, "200 to 250": 2, "250 to 300": 1, "300 to 350": 2, "over 350": 4}, "percent_of_heat_by_branch": {"1": 24, "2": 22, "3": 27, "4": 2, "5": 2, "6": 1, "7 to 60": 23}, "modes_that_carry_the_most_heat": [{"branch": 3, "at": "q = (1/9, 0, 0)", "equivalent_wavevectors": 2, "frequency_cm-1": 46, "speed_km_per_s": 5.8, "lifetime_ps": 29, "percent_of_heat": 4.5}, {"branch": 3, "at": "q = (1/9, 0, −1/5)", "equivalent_wavevectors": 2, "frequency_cm-1": 43, "speed_km_per_s": 5.7, "lifetime_ps": 29, "percent_of_heat": 4.2}, {"branch": 3, "at": "q = (0, 1/7, 1/5)", "equivalent_wavevectors": 4, "frequency_cm-1": 67, "speed_km_per_s": 5.6, "lifetime_ps": 14, "percent_of_heat": 3.8}, {"branch": 3, "at": "q = (0, 1/7, 0)", "equivalent_wavevectors": 2, "frequency_cm-1": 47, "speed_km_per_s": 5.5, "lifetime_ps": 18, "percent_of_heat": 3.0}, {"branch": 3, "at": "q = (0, 0, 1/5)", "equivalent_wavevectors": 2, "frequency_cm-1": 48, "speed_km_per_s": 5.8, "lifetime_ps": 18, "percent_of_heat": 3.0}, {"branch": 2, "at": "q = (0, 1/7, 0)", "equivalent_wavevectors": 2, "frequency_cm-1": 28, "speed_km_per_s": 3.4, "lifetime_ps": 44, "percent_of_heat": 2.7}, {"branch": 3, "at": "q = (1/9, 1/7, 0)", "equivalent_wavevectors": 4, "frequency_cm-1": 65, "speed_km_per_s": 5.3, "lifetime_ps": 10, "percent_of_heat": 2.5}, {"branch": 3, "at": "q = (1/9, 1/7, −1/5)", "equivalent_wavevectors": 4, "frequency_cm-1": 64, "speed_km_per_s": 5.5, "lifetime_ps": 9.3, "percent_of_heat": 2.4}], "heat_capacity_weighted_anharmonic_linewidth_percent_of_frequency": 3.1, "cubic_forces_at_classical_thermal_displacements_percent_of_harmonic": 16, "four_phonon_percent_of_heat_carrying_phonons_scattering": 9, "tunnelling_percent_of_conductivity": 12}, "ground_state": {"method": "r²SCAN", "program": "dft", "energy_above_hull_meV_per_atom": 0, "magnetic_order": "none"}, "notes_on_the_results": {"notes": ["The direction of the lowest principal value lies along b.", "The conductivity would be 10% higher without four-phonon scattering, and unchanged in the relaxation-time approximation.", "Our own correction for the longest sound waves, which phono3py's mesh samples poorly, gives 17% of the conductivity.", "The grains' walls are taken to scatter every phonon. The conductivity in grains includes 0.48 W/(m K) of tunnelling, which was calculated again with the walls' scattering added to the modes' widths. The values by axis within one grain include tunnelling.", "Tunnelling isn't calculated again for the mean values without four-phonon scattering and with one isotope of each element, but is held at 0.47 W/(m K).", "By the fitted force constants, the lowest optical mode at Γ is 83 cm⁻¹, with 43% of its kinetic energy on Pb, 33% on Sr and 15% on O; and the lowest mode of the waves that double the cell, at q = (0, 0, 1/2), is 60 cm⁻¹, moving the atoms mostly along a, with 40% of its kinetic energy on Pb, 30% on Sr, 15% on Zr and 15% on O. A mode can be low because its atoms are heavy, so these shares needn't show which atom is held most loosely.", "A separate calculation of its harmonic spectrum, by frozen waves, found no imaginary mode at its own wavevectors."]}, "run_times": {"this_property": ["Drawing of randomly displaced supercells: 3 s on 4 vCPUs (AMD EPYC).", "r²SCAN single point, 64 runs: from 5 s (60 atoms, 6 k-points) to 44 s (100 atoms, 6 k-points) on 16 vCPUs, summing to 19 min.", "r²SCAN single point, 10 runs: from 31 s (60 atoms, 4 k-points) to 71 s (80 atoms, 2 k-points) on 4 vCPUs (Intel Xeon), summing to 8.2 min.", "r²SCAN DFPT permittivity and Born charges with their ground state (20 atoms, 36 k-points, further k-points of its own for the field's response): 14 s on 16 vCPUs (AMD EPYC).", "phono3py and FourPhonon, phonon Boltzmann transport with three-phonon scattering and randomly sampled four-phonon processes, after a fit of force constants to given forces (20 atoms, 315 three-phonon q-points): 5.3 min on 16 vCPUs (AMD EPYC).", "Together these used 7.1 vCPU-hours."]}}